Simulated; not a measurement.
{"formula": "CaAu8Ga2", "space_group": "C2/m", "property": "band gap", "method": {"name": "HSE06, without phonons or spin–orbit coupling", "program": "dft", "known_error": "In our tests HSE06 closed several narrow gaps, of up to 0.3 eV, and an optical one of 0.75 eV. A zero can also be false where the real crystal has a lower symmetry."}, "caution": "The crystal's structure or ground state is in some doubt; see the notes after the results.", "values": {"band_gap_eV": 0.0, "band_gap_with_spin_orbit_eV": null}, "structure": {"cell": {"a": 16.565, "b": 3.646, "c": 7.285, "beta": 113.07}, "sites": [["Ca", "2a", 0, 0, 0], ["Au", "4i", 0.0935, 0, 0.452], ["Au", "4i", 0.1747, 0, 0.9624], ["Au", "4i", 0.331, 0, 0.7308], ["Au", "4i", 0.4525, 0, 0.2802], ["Ga", "4i", 0.2967, 0, 0.322]], "relaxed_in": "r²SCAN", "starting_structure": "a calculated one from the Alexandria database"}, "ground_state": {"method": "r²SCAN", "program": "dft", "energy_above_hull_meV_per_atom": 70, "band_gap_eV": 0.0, "band_gap_with_spin_orbit_eV": 0.0, "magnetic_order": "none"}, "notes_on_the_results": {"notes": ["HSE06 with spin–orbit coupling wasn't run, since so plain a metal would have no gap with it either.", "The remaining notes are on the crystal's structure and ground state.", "Started from a learned potential's guess instead, DFT relaxes the crystal into another form, with space group C2/m and 18.76 Å³ per atom, which is 35 meV per atom lower, and which the energy above the hull doesn't count."]}, "run_times": {"this_property": ["HSE06 single point with band energies (11 atoms, 80 k-points, bands at 12 k-points): 46 s on 16 vCPUs (Intel Xeon)."]}}